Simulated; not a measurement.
{"formula": "CsTlPbF4", "space_group": "I4mm", "property": "refractive index and optical absorption", "method": {"name": "r²SCAN with spin–orbit coupling, by independent particles, with the shift that would give HSE06's gap without the coupling, and without excitons, local fields or phonons", "program": "dft", "known_error": "In our tests it missed 15 measured gaps of compounds of Tl, Pb or Bi by 0.4 eV on average, mostly too low, and eight refractive indices were 4% too high."}, "notes": ["Each transition is smeared by 0.1 eV, which limits how well an onset is placed.", "In our tests on five halides of Tl or Pb, HSE06's gap with the coupling was 0.4 to 1.0 eV narrower than the measured one.", "The remaining notes are on the crystal's structure and ground state.", "Without spin–orbit coupling, the gap in r²SCAN of a halide of Tl or Pb is typically about 10% too narrow.", "With spin–orbit coupling a gap in r²SCAN is usually too narrow, so it needn't be nearer the real one than the gap without."], "structure": {"cell": {"a": 4.782, "c": 14.437}, "sites": [["Cs", "2a", 0, 0, 0], ["Tl", "2a", 0, 0, 0.2947], ["Pb", "2a", 0, 0, 0.6492], ["F", "2a", 0, 0, 0.4641], ["F", "2a", 0, 0, 0.8065], ["F", "4b", 0, 0.5, 0.1592]], "relaxed_in": "r²SCAN", "starting_structure": "a calculated one from the Alexandria database"}, "values": {"refractive_index_at_long_wavelengths": 1.75, "electronic_permittivity": 3.07, "refractive_index_at_589_nm": 1.8, "refractive_index_at_589_nm_by_polarisation": {"across c": 1.79, "along c": 1.81}, "birefringence_at_long_wavelengths": 0.022, "birefringence_at_589_nm": 0.019, "abbe_number": 20, "onset_of_direct_absorption_at_1_per_μm_eV": 3.65, "onset_above_band_gap_eV": 0.0, "onset_of_direct_absorption_at_10_per_μm_eV": 4.45, "direct_absorption_at_589_nm_per_μm": 0, "efficiency_of_an_ideal_solar_cell_0.5_μm_thick_by_direct_absorption_percent": 0.7}, "ground_state": {"method": "r²SCAN", "program": "dft", "energy_above_hull_meV_per_atom": 70, "magnetic_order": "none"}, "notes_on_the_results": {"notes": ["Every transition is moved up by 0.70 eV, which without the coupling would make the least direct gap 4.04 eV, as in HSE06. The coupling narrows r²SCAN's least direct gap by 0.39 eV, to 2.95 eV, which the shift makes 3.65 eV. The band gap is taken as 3.65 eV too, since the change in r²SCAN's would leave the one in HSE06 at 3.66 eV, above that direct gap.", "The polarisations' onsets lie close together: their spread, from where one reaches 1 per μm to where all do, is 0.06 eV.", "Up to 11 eV, the mean ε₂, smoothed by 0.1 eV, has peaks of 3.0 at 5.9 eV, 2.8 at 7.1 eV and 2.4 at 9.0 eV.", "Without the coupling, by the same functional and shift, absorption would reach 1 per μm at 4.04 eV, which is 0.02 eV above its band gap of 4.02 eV; the spread between polarisations would be 0.35 eV; the index at 589 nm would be 1.77; the Abbe number would be 25.2; a film's efficiency would be 0.0%."]}, "run_times": {"this_property": ["r²SCAN single point (7 atoms, 75 k-points): 9 s on 4 vCPUs (Intel Xeon).", "HSE06 single point with band energies (7 atoms, 32 k-points, bands at 3 k-points): 12 s on 16 vCPUs (Intel Xeon).", "r²SCAN+SOC single point with band energies (7 atoms, 75 k-points, with a search for the band edges over many further k-points): 11 s on 16 vCPUs (Intel Xeon).", "r²SCAN+SOC single point with independent-particle optics (7 atoms, 147 k-points, 18,375-point k-mesh for the optics, 128 bands): 7.5 min on 16 vCPUs (Intel Xeon).", "r²SCAN single point with independent-particle optics (7 atoms, 147 k-points, 18,375-point k-mesh for the optics, 64 bands): 1.8 min on 16 vCPUs (Intel Xeon).", "r²SCAN single point with independent-particle optics (7 atoms, 100 k-points, 50-point k-mesh for the optics, 64 bands, k·p interpolation between the k-points): 55 s on 4 vCPUs (Intel Xeon).", "Together these used 2.7 vCPU-hours."]}}